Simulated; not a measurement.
{"formula": "Li2Ba2PuO6", "space_group": "R-3m", "property": "refractive index and optical absorption", "method": {"name": "r²SCAN by independent particles, moved to HSE06's gap, without excitons, local fields, phonons or spin–orbit coupling", "program": "dft", "known_error": "We have no test on magnets, and in our tests on 54 other crystals with direct gaps over 1.2 eV, it missed the refractive index measured below the gap by 3% on average."}, "notes": ["Spin–orbit coupling, which is left out, splits a partly filled f shell, and may change the gap and this spectrum markedly.", "The onsets share the error of HSE06's gap. We have no test on such magnets, and in our tests on four magnetic dioxides of actinides HSE06 missed the measured gap by 0.3 eV on average.", "The remaining notes are on the crystal's structure and ground state.", "A partly filled 5f shell has several states in r²SCAN, and a calculation can end in one that is up to 0.1 eV per atom above the lowest, with another gap and another ranking of the magnetic orders.", "r²SCAN puts the filled 5f levels of plutonium too high and the empty ones too low, so the real gap may be much wider than r²SCAN's, as it was by 1.5 to 2 eV in our tests of three dioxides.", "r²SCAN can choose the wrong magnetic order, or give one to a crystal that really has none."], "caution": "Some of these results are doubtful; see the notes after them.", "values": {"refractive_index_at_long_wavelengths": 1.97, "electronic_permittivity": 3.9, "refractive_index_at_589_nm": 2.03, "refractive_index_at_589_nm_by_polarisation": {"across c": 2.01, "along c": 2.05}, "birefringence_at_long_wavelengths": 0.046, "birefringence_at_589_nm": 0.037, "abbe_number": null, "onset_of_direct_absorption_at_1_per_μm_eV": 2.8, "onset_above_band_gap_eV": 0.15, "onset_of_direct_absorption_at_10_per_μm_eV": 4.2, "direct_absorption_at_589_nm_per_μm": 0, "efficiency_of_an_ideal_solar_cell_0.5_μm_thick_by_direct_absorption_percent": 3.7}, "structure": {"cell": {"a": 5.905, "c": 16.014}, "sites": [["Li", "6c", 0, 0, 0.4243], ["Ba", "6c", 0, 0, 0.2263], ["Pu", "3a", 0, 0, 0], ["O", "18h", 0.1579, 0.8421, 0.0798]], "relaxed_in": "r²SCAN", "starting_structure": "a calculated one from the Alexandria database"}, "ground_state": {"method": "r²SCAN", "program": "dft", "energy_above_hull_meV_per_atom": 29, "magnetic_order": "antiferromagnetic", "kind_of_order_is_decided_in_this_method": false}, "notes_on_the_results": {"notes": ["Every transition is moved up by 1.81 eV, which makes the least direct gap 2.70 eV, as in HSE06. The band gap in HSE06 is 2.65 eV, and without phonons nothing is absorbed between the two.", "The transition across r²SCAN's least direct gap is forbidden or nearly so: its Kane energy 2|p|²/m is under 0.01 eV. No transition at that point up to 3.0 eV higher has a mean Kane energy of 1 eV.", "Some polarisation reaches 1 per μm at 2.75 eV, but from 3.02 to 3.62 eV none does, and only at 4.17 eV do they all. By axis, it is first reached at 2.75 eV across c and 4.17 eV along c. In between, the strongest absorption falls back to 0.00 per μm, at 3.16 eV.", "Up to 10 eV, the mean ε₂, smoothed by 0.1 eV, has 7 peaks, of which the lowest in energy and the most prominent are 0.22 at 2.9 eV, 4.0 at 6.9 eV, 6.1 at 7.7 eV and 4.9 at 9.1 eV.", "The mean index rises by 0.0489 from 656 to 486 nm, for an Abbe number of 21.0, which doesn't count, since the crystal absorbs at or near those wavelengths.", "Sunlight (AM1.5G) offers 4.5 mA/cm² above the band gap of 2.65 eV, of which a film 500 nm thick on a mirror, with no reflection at its front, absorbs 1.7. With only the radiative loss of a perfect absorber with that gap, a film's efficiency would be 3.7%. That is as uncertain as the absorption near the edge.", "The shift exceeds the gap that it corrects, so the strength of the absorption near the edge is uncertain. Where that absorption is strong, the index is uncertain too, even at long wavelengths. In a magnet one shift for all transitions is crude, and those within an ion's own shell, which colour many such crystals, are missing. With Pu, spin–orbit coupling could lower the edge by anything from almost nothing to about 1.2 eV, and no value from this spectrum is corrected for that. If p, d or f levels of Pu form a band edge, spin–orbit coupling mixes them, which can brighten a weak or forbidden transition, though not one that parity forbids, and can shrink the spread between polarisations. r²SCAN misplaces the f levels of Pu, so the transitions from or to them are unreliable.", "A weaker band lies below the main absorption, and the onset at 1 per μm may be either's.", "The remaining notes are on the crystal's structure and ground state.", "The ground state's moments on plutonium are the spins alone, without the orbital moments that spin–orbit coupling brings. The real moments on plutonium, and their order, may be quite different, or they may vanish.", "The magnetic order is undecided, since the lowest states are too close to rank with confidence.", "The gap depends on the order: in r²SCAN and on the same k-points, another state, with a net moment of 2.0 μB per formula unit, has a gap that is 0.09 eV narrower.", "The moments vanish in a run with spin–orbit coupling, so the magnetic order that is given may exist only without it."]}, "run_times": {"this_property": ["HSE06 single point with band energies, 2 runs (22 atoms, 25 k-points, bands at 3 k-points, spin-polarised): 3.9 to 8.6 min each on 16 vCPUs.", "PBEsol+U single point, 2 runs (22 atoms, 16 k-points, spin-polarised): 14 to 23 s each on 4 vCPUs (Intel Xeon).", "PBEsol+U search for the lowest filling of the orbitals (22 atoms, 16 k-points, spin-polarised, light settings): 3.8 min on 4 vCPUs (Intel Xeon).", "r²SCAN single point with independent-particle optics, 2 runs (22 atoms, 200 k-points, spin-polarised): 78 s (1 k-point for the optics, 73 empty bands) and 12 min (113 empty bands, k·p interpolation between the k-points) on 16 vCPUs (Intel Xeon).", "Together these used 7.1 vCPU-hours."]}}